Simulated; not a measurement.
{"fragment": "CO", "formula": "CO", "covered_by": "I*, 5 in the cell, or 4.9 a nm²", "face": "Ru(0001)", "about": "Part of a network of reactions for the thermal atomic layer deposition of Ru on itself. The slab was cut from the crystal at rev-vdW-DF2's lattice (a = 2.711, c = 4.276 Å), and is 6.4 Å thick, with its lowest 50% of atoms held. In rev-vdW-DF2's tests of this slab with Cl, CO and an adatom, a finer k-mesh than the energies' moved an energy of adsorption by up to 0.01 eV (0.5%), a wider cell (where the site was the same) by 0.01 eV (0.6%), and more held layers by 0.07 eV (3.3%), where the percentages are of those energies' mean size.", "method": "Plane-wave PAW DFT in our DFT code. rev-vdW-DF2 made the structures and vibrations, from starts that learned potentials proposed, and r²SCAN+rVV10, optB88-vdW and RPBE are single points on those structures. optB88-vdW is close kin to rev-vdW-DF2, so their agreement shows little. RPBE has no dispersion, so it binds large fragments too weakly, to the slab and to each other. A star marks what is adsorbed. Energies are electronic, with no zero-point energy unless they say so. PET-MAD ran with D3 dispersion. The slab is Ru64, with its lowest 32 atoms held, in a cell of 1.02 nm² by 22.5 Å, with a dipole correction. Its k-mesh is 2×2 shifted for structures and 3×3 shifted for energies, which are extrapolated from a Gaussian smearing of 0.2 eV. Each energy had a search for lower electronic states. rev-vdW-DF2's also tested for a magnet, and the other methods have spin only where it found one. In a bond or a structure the slab's atoms are marked (s) and the layer's (l), and z is from the slab's highest atom under the layer alone. Atoms count as bonded within 1.22 times the sum of their covalent radii plus 0.1 Å, and hollows of different stacking aren't told apart. Wavenumbers are with the slab held still, so by the reduced mass the stretch of a bond to one of its atoms is too low, by up to about half where that atom is much the lighter. The layer is held still too, so the stretch of a heavy atom's bond to one of its light atoms can be several times too low. The layer's copies are spectators, and whatever the equation names is added to them. Every structure has that same count, which stay whole on the slab but are arranged anew, and its energy is taken against the layer alone, as its own search arranged it, which needn't be the lowest way. What is added can squeeze the spectators into the rest of a small cell, which can cost more than on a wide face at this coverage. Only a metal atom that is added, bare or in a complex, may bond to spectators, and not if one of its ligands is their like. Any other bond to one counts as another species, and so as another step. Whether such a layer would form, or last at a process's temperature, isn't tested here.", "the_layer_alone_in_rev-vdW-DF2": {"copies_by_their_bonds": {"I to 3 Ru": 4, "I to 2 Ru": 1}}, "known_errors": ["Against 9 binding energies of H, O and small molecules on Ru, Rh and Ir, derived from measurements, the mean absolute error was 0.33 eV (29% of the mean size) in rev-vdW-DF2, 0.49 (43%) in r²SCAN+rVV10, 0.33 (29%) in optB88-vdW and 0.29 (25%) in RPBE. In rev-vdW-DF2, all of them were too strong. RPBE's error is mostly that of NH₃ and two alkanes, which it binds too weakly or not at all. In rev-vdW-DF2, 7 differences between them of over 0.2 eV (0.61 on average) were 25% off, and 100% had the right sign. So rev-vdW-DF2 missed our pass mark (0.2 eV and 25%, with differences under 50% off and 85% right in sign). Trends between faces are barely tested. No measured case had a halogen, a precursor or a large ligand, or was on Mo or a compound.", "That check is of clean faces. Among spectators only two values were checked, water's binding among O on Ru and CO's barrier to burning among O on Rh (with 0.44 of a layer, against the measured 0.5), and the mean absolute error was 0.18 eV (20% of the mean size) in rev-vdW-DF2, 0.33 (37%) in r²SCAN+rVV10, 0.18 (21%) in optB88-vdW and 0.27 (30%) in RPBE. These are too few for a pass.", "A lower arrangement may exist. A fragment that is no step's reactant has seldom had such a start.", "Of 161 random states and tops on covered faces, a search twice as long from another seed found one lower by over 0.1 eV for 29 (18%), by 1.12 eV at most, and only a higher one for 25. It found one for 1 of the 2 that had none.", "In 14 random cases with no spin in the narrower cells, VASP's r²SCAN+rVV10 gave the saddles' heights over their two ends within 0.008 eV of this program's on average (1.0% of their mean size), and 0.04 eV at worst."], "search": "The learned potential PET-MAD relaxed 56 starts, and then 32 changes to the lowest. Another learned potential relaxed the lowest again. DFT relaxed 5 of the proposed structures.", "reaction": "CO(g) → CO*", "its_energy_eV": {"covered": {"rev-vdW-DF2": -2.02, "r²SCAN+rVV10": -2.2, "optB88-vdW": -1.99, "RPBE": -1.43, "range": "0.77 eV, 40% of their mean size (0.21 eV without RPBE)", "signs": "agree"}, "clean": {"rev-vdW-DF2": -2.03, "r²SCAN+rVV10": -2.22, "optB88-vdW": -1.99, "RPBE": -1.65}}, "rise_from_the_clean_face_eV": {"rev-vdW-DF2": 0.0, "r²SCAN+rVV10": 0.02, "optB88-vdW": 0.0, "RPBE": 0.22, "range": "0.22 eV, of values near zero (0.02 eV without RPBE)", "signs": "too near zero to tell"}, "in_rev-vdW-DF2": {"bonded": "C to 1 Ru", "bonded_on_the_clean_face": "C to 1 Ru", "bonds_to_the_slab_Å": {"C1–Ru(s)": [1.88]}, "own_bonds_Å": {"C1–O2": 1.16}, "bader_charge_e": -0.29, "bader_charges_e": {"C1": 0.85, "O2": -1.14}, "work_function_eV": {"the_layer_alone": 4.36, "with_it": 4.55}, "wavenumbers_cm-1": "73 89 413 417 432 1907", "to_the_nearest_spectators_Å": ["C1–I(l) 3.50", "C1–I(l) 3.79", "C1–I(l) 3.95"], "structure_Å": "C1 0.00 0.00 1.95; O2 0.09 -0.10 3.11; Ru(s) -0.15 0.18 0.09; I(l) -3.02 1.75 2.24; I(l) 0.52 3.74 2.35; I(l) 2.59 -2.97 2.23"}, "run_times": ["a search for a fragment's layers with the learned potential PET-MAD (74 atoms): 681 s on 16 vCPUs (AMD EPYC).", "anneals by molecular dynamics, and relaxations with a learned potential, and not DFT (69 atoms): 105 s on one shared H100.", "relaxations with a learned potential, and not DFT, 2 runs (69 to 71 atoms): 1 to 2 s each on one shared H100.", "rev-vdW-DF2 relaxation of a slab in our DFT code, 9 runs (69 to 71 atoms): 34 to 376 s each on 16 vCPUs (AMD EPYC, Intel Xeon).", "rev-vdW-DF2 single point on a slab in our DFT code, with a search for lower electronic states, 3 runs (69 to 71 atoms): 64 to 277 s each on 16 vCPUs (AMD EPYC, Intel Xeon).", "a search for a fragment's poses with the learned potential PET-MAD (66 atoms): 100 s on 16 vCPUs (AMD EPYC).", "a search for a fragment's poses among spectators with the learned potential PET-MAD (71 atoms): 223 s on 16 vCPUs (Intel Xeon).", "r²SCAN+rVV10 single point on a slab in our DFT code, with a search for lower electronic states, 2 runs (69 to 71 atoms): 120 to 221 s each on 16 vCPUs (AMD EPYC).", "optB88-vdW single point on a slab in our DFT code, with a search for lower electronic states, 2 runs (69 to 71 atoms): 42 to 84 s each on 16 vCPUs (AMD EPYC).", "RPBE single point on a slab in our DFT code, with a search for lower electronic states, 2 runs (69 to 71 atoms): 47 to 122 s each on 16 vCPUs (AMD EPYC, Intel Xeon).", "rev-vdW-DF2 force constants of an adsorbate by finite differences in our DFT code (71 atoms): 157 s on 16 vCPUs (AMD EPYC)."]}